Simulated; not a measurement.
{"formula": "Ta3N5", "space_group": "Cmcm", "property": "lattice thermal conductivity", "of": {"temperature_K": 600}, "method": {"name": "the phonons' Boltzmann equation with three-phonon, four-phonon and isotope scattering, and wave-like tunnelling between branches, on forces from r²SCAN", "program": "The DFT code, phono3py 4.13 and FourPhonon 1.3, with our own scripts for the force constants", "known_error": "In our test of r²SCAN near 300 K on 7 crystals with such strongly damped phonons, it was typically a factor of 1.4 from the measured value, and mostly too low."}, "notes": ["The conductivity is a mean over directions, for the perfect lattice as it is at 0 K, whether or not that survives to this temperature.", "The force constants were fitted to the forces in 86 randomly displaced supercells, with Born charges found by perturbation theory with r²SCAN.", "The strongest bonds set the cubic forces' share, which says little of a loosely held atom.", "The carriers' medians are weighted by the heat that each mode carries, and that of the free path needn't be the product of the other two. These medians follow whichever modes still carry the heat, so more scattering can raise them.", "Branches are counted from the lowest at each wavevector.", "The phonons' mesh has 550 wavevectors, and a listed mode's share of the heat is that of all its equivalent wavevectors together. The modes nearest Γ also stand for the longer waves that the mesh misses, so their shares, and those of the lowest frequencies, depend on the mesh.", "Tunnelling between branches is in the conductivity, and is left out of the shares of the heat and of the medians. Tunnelling isn't calculated again for any figure in grains, with one isotope or without four-phonon scattering.", "The grains' walls are taken to scatter every phonon.", "Wavevectors q are in the reciprocal axes of the conventional cell.", "The values leave out spin–orbit coupling.", "The remaining notes are on the crystal's structure and ground state.", "The gap in r²SCAN is typically 20 to 30% too narrow, by our tests."], "caution": "Some of these results are doubtful; see the notes after them.", "structure": {"cell": {"a": 3.873, "b": 10.261, "c": 10.296}, "sites": [["Ta", "4c", 0, 0.1968, 0.25], ["Ta", "8f", 0, 0.1333, 0.56], ["N", "4c", 0, 0.763, 0.25], ["N", "8f", 0, 0.047, 0.1188], ["N", "8f", 0, 0.3079, 0.0741]], "relaxed_in": "r²SCAN", "starting_structure": "a measured one from the Crystallography Open Database"}, "values": {"conductivity_W_per_m_K": 6.6, "conductivity_by_axis_W_per_m_K": {"a": 8.0, "b": 5.3, "c": 6.6}, "isotopically_pure_conductivity_W_per_m_K": 6.6, "conductivity_in_100_nm_grains_W_per_m_K": 4.5, "lattice_thermal_diffusivity_mm2_per_s": 2.3, "isochoric_heat_capacity_MJ_per_m3_K": 2.93, "heat_carriers": {"median_free_path_nm": 31, "median_speed_km_per_s": 3.0, "median_lifetime_ps": 10, "percent_of_heat_capacity_that_carries_half_the_heat": 0.74}, "frequency_below_which_heat_is_carried_cm-1": {"50%": 63, "90%": 255}, "percent_of_heat_by_frequency_cm-1": {"0 to 50": 40, "50 to 100": 28, "100 to 150": 11, "150 to 200": 9, "200 to 250": 2, "250 to 300": 1, "300 to 350": 1, "350 to 400": 1, "400 to 450": 1, "450 to 500": 1, "over 500": 5}, "percent_of_heat_by_branch": {"1": 27, "2": 19, "3": 16, "4": 3, "5": 3, "6": 0, "7 to 48": 31}, "modes_that_carry_the_most_heat": [{"branch": 1, "at": "q = (1/11, 0, 0)", "equivalent_wavevectors": 2, "frequency_cm-1": 20, "speed_km_per_s": 2.7, "lifetime_ps": 210, "percent_of_heat": 4.0}, {"branch": 1, "at": "q = (0, 1/5, 1/5)", "equivalent_wavevectors": 4, "frequency_cm-1": 28, "speed_km_per_s": 3.1, "lifetime_ps": 84, "percent_of_heat": 3.1}, {"branch": 2, "at": "q = (0, 0, 1/5)", "equivalent_wavevectors": 2, "frequency_cm-1": 23, "speed_km_per_s": 3.5, "lifetime_ps": 110, "percent_of_heat": 2.9}, {"branch": 1, "at": "q = (0, 1/5, 0)", "equivalent_wavevectors": 2, "frequency_cm-1": 16, "speed_km_per_s": 2.5, "lifetime_ps": 220, "percent_of_heat": 2.8}, {"branch": 3, "at": "q = (0, 1/5, 0)", "equivalent_wavevectors": 2, "frequency_cm-1": 43, "speed_km_per_s": 6.4, "lifetime_ps": 32, "percent_of_heat": 2.8}, {"branch": 2, "at": "q = (1/11, 1/5, 1/5)", "equivalent_wavevectors": 8, "frequency_cm-1": 40, "speed_km_per_s": 3.1, "lifetime_ps": 32, "percent_of_heat": 2.2}, {"branch": 3, "at": "q = (1/11, 1/5, 0)", "equivalent_wavevectors": 4, "frequency_cm-1": 62, "speed_km_per_s": 5.9, "lifetime_ps": 16, "percent_of_heat": 2.2}, {"branch": 2, "at": "q = (0, 1/5, 1/5)", "equivalent_wavevectors": 4, "frequency_cm-1": 34, "speed_km_per_s": 3.4, "lifetime_ps": 45, "percent_of_heat": 1.9}], "heat_capacity_weighted_anharmonic_linewidth_percent_of_frequency": 4.5, "cubic_forces_at_classical_thermal_displacements_percent_of_harmonic": 17, "four_phonon_percent_of_heat_carrying_phonons_scattering": 10, "tunnelling_percent_of_conductivity": 10}, "ground_state": {"method": "r²SCAN", "program": "dft", "energy_above_hull_meV_per_atom": 0, "magnetic_order": "none"}, "notes_on_the_results": {"notes": ["The conductivity would be 11% higher without four-phonon scattering, and unchanged in the relaxation-time approximation.", "Our own correction for the longest sound waves, which phono3py's mesh samples poorly, gives 13% of the conductivity.", "At 600 K its phonons are strongly damped. Heat then also shifts their frequencies, which is left out, and can change the value by a third or more.", "A separate calculation of its harmonic spectrum, by frozen waves, found no imaginary mode at its own wavevectors."]}, "run_times": {"this_property": ["Drawing of randomly displaced supercells: 2 s on 4 vCPUs (AMD EPYC).", "r²SCAN single point, 90 runs: from 8 s (48 atoms, 12 k-points) to 61 s (80 atoms, 12 k-points) on 16 vCPUs, summing to 30 min.", "r²SCAN DFPT permittivity and Born charges with their ground state (16 atoms, 80 k-points, 448-point k-mesh for the field's response in a reduced basis): 2.2 min on 16 vCPUs (AMD EPYC).", "phono3py and FourPhonon, phonon Boltzmann transport with three-phonon scattering and randomly sampled four-phonon processes, after a fit of force constants to given forces (16 atoms, 550 three-phonon q-points): 3.6 min on 16 vCPUs (Intel Xeon).", "Together these used 9.7 vCPU-hours."]}}